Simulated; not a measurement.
{"formula": "SnSeS", "space_group": "P3m1", "property": "point defect", "of": {"defect": "F on Se's site"}, "method": {"name": "r²SCAN+rVV10 supercell at one k-point, searched from several starting structures in PBEsol, corrected for its size, and set against HSE06's band edges", "program": "VASP 6.6.1, with our DFT code for the band edges and the permittivity, and pydefect 0.10.1 for the correction"}, "notes": ["Charges from +1 to −1 were calculated, in a supercell of 54 atoms whose images lie 11.2 Å apart. There, at one mean-value k-point, away from Γ, VASP relaxed ten defect structures with PBEsol, and then, with r²SCAN+rVV10, the best at each charge that the defect held. A relaxation stops, often at its first step in the second functional, once it is predicted to gain under 4 meV more in the first or 8 meV in the second, and that gain is counted. One that runs out of steps may have up to 50 meV left. The size correction (after Kumagai and Oba) uses a static permittivity of 6.7 to 19.0 by axis.", "Only the nearest neighbours are listed, so longer bonds may be left out.", "The remaining notes are on the crystal's structure and ground state.", "The gap in r²SCAN+rVV10 is typically 20 to 30% too narrow, by our tests.", "With spin–orbit coupling a gap in r²SCAN+rVV10 is usually too narrow, so it needn't be nearer the real one than the gap without."], "caution": "Some of these results are doubtful; see the notes after them.", "values": {"host_band_gap_eV": 1.62, "stable_charges": [1, 0], "further_charges_may_be_stable": true, "transition_levels": [{"charges": "+1/0", "above_valence_band_eV": null, "below_conduction_band_eV": null}], "formation_energy_with_fermi_level_at_valence_band_top_eV": {"+1": -0.78, "0": null}, "formation_energy_with_fermi_level_in_mid_gap_eV": 0.04, "growth_for_these_energies": {"favours_the_defect": "most", "chemical_potentials_from_elements_at_0_K_eV": {"F": -3.38, "Se": -0.37}, "in_equilibrium_with": ["the phases into which the crystal would decompose, in its place", "solid SnSe₂ from the Materials Project", "solid Sn₃F₈ from the Materials Project", "solid SnSe from the Materials Project"]}}, "structure": {"cell": {"a": 3.744, "c": 6.097}, "sites": [["Sn", "1a", 0, 0, 0], ["Se", "1b", "1/3", "2/3", 0.2611], ["S", "1c", "2/3", "1/3", 0.7624]], "relaxed_in": "r²SCAN+rVV10", "starting_structure": "a calculated one from the Materials Project"}, "ground_state": {"method": "r²SCAN+rVV10", "program": "our DFT code", "energy_above_hull_meV_per_atom": 14, "magnetic_order": "none"}, "notes_on_the_results": {"notes": ["Aligned by the mean electrostatic potential, HSE06's valence-band top lies 0.24 eV below r²SCAN+rVV10's, and its conduction-band bottom 0.18 eV above r²SCAN+rVV10's, whose gap is 1.20 eV with the supercell's settings. These values leave out spin–orbit coupling, which narrows the ground state's gap by 0.12 eV. Unless it is said below, a deep level stays put while those edges move, so its depth changes by that edge's shift.", "The level (+1/0) isn't settled: at a charge of 0, the search for a trapped electron found only one that has at most a quarter of its orbital on any one atom, and whose depth this method can't give. It isn't known whether the defect can turn negative.", "At a charge of +1, it has 3 Sn at 2.34 to 2.46 Å, where Se had 3 Sn at 2.68 Å, and lies 0.7 Å off the site.", "These energies put the crystal 14 meV per atom above its competing phases of other formulas, which is within the functional's error, so it is taken as level with them, which narrows the chemical potentials' range or fixes them.", "At a charge of −1 the extra electrons spread widely from each of the search's usual starting structures that settled in PBEsol, whose conduction band lies too low. So four distorted starting structures were relaxed again at a k-point where that band lies 0.25 eV higher. None gave a settled structure with those electrons localised in the gap. A DX centre isn't ruled out.", "These further numbers aren't settled. A state at a charge of 0 isn't counted, since a carrier might trap itself more deeply. If it is counted, then by r²SCAN+rVV10's own states, at +1, 0 and −1, (+1/0) lies 0.01 eV inside the conduction band. A carrier in a wide orbital is counted from its band edge there, and moves with it from r²SCAN to HSE06. The energy of an electron in a wide orbital depends on the cell. At its one k-point, the perfect crystal's lowest empty level lies 0.25 eV above the conduction-band bottom. At a charge of 0 the search for a trapped electron found one that is bound by 0.28 eV, but only 21% of it lies on its leading atom. The distortion that traps the electron costs 0.25 eV, so that its light would peak at 1.09 eV.", "These numbers aren't settled, and are only for information. With the Fermi level at the valence-band top, the formation energy came out at 0.82 eV or less at a charge of 0. A bound isn't a run's energy, but that of the next charge with a weakly bound carrier added.", "With the Fermi level at the valence-band top, the formation energy is 2.67 eV at a charge of −1. By these runs that charge is never stable, and in a larger cell the defect may not keep it.", "F₂ is taken as no richer than at 1000 K and 1 bar, and all else is at 0 K. With the Fermi level less than 0.78 eV above the valence-band top its energy is below zero, so it would form until it had pushed the Fermi level back.", "The remaining notes are on the crystal's structure and ground state.", "Another structure of this formula, one from OQMD in space group Pmn2_1, lies 9 meV per atom below the crystal."], "on_the_method": {"known_error": "Twenty donors' levels were 0.15 eV from measured ones on average, but the seven deeper than 0.1 eV were 0.4 off and the worst 1.4; formation energies were 0.5 eV off for Schottky and Frenkel pairs, nearly all in halides, and a like calculation of neutral oxygen vacancies was 0.8 eV off."}}, "run_times": {"this_property": ["Our DFT code, r²SCAN single point, 2 runs (3 atoms): 6 s (144 k-points) and 11 s (600 k-points) on 4 vCPUs (AMD EPYC).", "Our DFT code, r²SCAN single point with band energies, 3 runs (3 atoms, 144 k-points): from 6 s (bands at 35 k-points) to 8 s (bands at 127 k-points) on 4 vCPUs (AMD EPYC), summing to 20 s.", "Our DFT code, HSE06 single point with band energies (3 atoms, 243 k-points, bands at 5 k-points): 41 s on 16 vCPUs (Intel Xeon).", "Our DFT code, r²SCAN single point with band energies (3 atoms, 288 k-points, bands at 4 k-points): 4 s on 4 vCPUs (Intel Xeon).", "Our DFT code, r²SCAN DFPT Γ-point phonons, permittivity and Born charges with their ground state (3 atoms, 243 k-points, further k-points of its own for the field's response): 44 s on 4 vCPUs (Intel Xeon).", "pydefect, finite-size charge corrections, 16 runs: 2 to 3 s each on 4 vCPUs, summing to 40 s.", "Its runs, timed or not, include those on the perfect crystal, and any on an element, but not those behind its hull of competing phases."]}}